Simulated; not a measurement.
{"formula": "ZnAl2Se2S2", "space_group": "C2", "property": "surface energy and band edges", "of": {"face": "(0 0 1)", "termination": "half a plane of AlSe2, with ZnAlS2 at 1.93 Å beneath it as cut"}, "method": {"name": "r²SCAN on a slab, with HSE06 for the band edges that are marked so", "program": "dft", "known_error": "In our tests on ten faces, ionisation energies were on average 0.4 eV off in HSE06 and 0.8 in r²SCAN, and up to 1.1 and 1.7 too low (MgO), and seven faces' affinities 0.3 and 0.4 eV off on average, and up to 0.9 and 1.2; the surface energy is untested."}, "notes": ["The band edges are the crystal's own, and leave out the face's states in the gap.", "The cut leaves half of one plane on each side, and a face that ends in a whole plane can have very different values.", "The cut breaks 4.9 Zn–Se (2.46 Å), 2.5 Al–S (2.27 Å) and 2.5 Al–Se (2.38 Å) bonds per nm², for the two new faces together.", "The slab is bare and stoichiometric. A learned potential (PET-OMat) chose its cut and starting positions, from which r²SCAN relaxed it, with its middle held. A reconstruction may have been missed.", "The remaining notes are on the crystal's structure and ground state.", "The gap in r²SCAN is typically 20 to 30% too narrow, by our tests."], "caution": "Some of these results are doubtful; see the notes after them.", "values": {"surface_energy_J_per_m2": 0.72, "ionisation_energy_eV": 6.95, "electron_affinity_eV": 3.94, "ionisation_energy_hse06_eV": 7.31, "electron_affinity_hse06_eV": 3.81, "gap_at_face_eV": 2.71, "filled_surface_states_above_valence_top_eV": 0.3, "tensile_surface_stress_averaged_over_directions_N_per_m": 0.4, "outer_atoms_move_out_from_slab_middle_A": {"Se": {"least": 0.27, "greatest": 0.43}, "Al": -0.41}}, "structure": {"cell": {"a": 7.628, "b": 10.602, "c": 5.439, "beta": 134.18}, "sites": [["Zn", "2a", 0, 0, 0], ["Al", "2a", 0, 0.4998, 0], ["Al", "2b", 0, 0.7402, 0.5], ["Se", "4c", 0.2345, 0.3641, 0.4903], ["S", "4c", 0.2372, 0.624, 0.9884]], "relaxed_in": "r²SCAN", "starting_structure": "a calculated one from the Materials Project", "slab": {"atoms": 84, "thickness_A": 23.4, "surface_cell": {"a": 7.63, "b": 10.6, "gamma": 90.0}}}, "ground_state": {"method": "r²SCAN", "program": "dft", "energy_above_hull_meV_per_atom": 9, "magnetic_order": "none"}, "notes_on_the_results": {"notes": ["Relaxing forms new Al–Se bonds of 2.32 Å in place of severed ones.", "It moves Se atoms by up to 1.8 Å, so the values are of a face that has rearranged, and may no longer end as it was cut.", "Another cut of this face, which the learned potential puts about as low or lower, wasn't calculated to the end or failed a check.", "The remaining notes are on the crystal's structure and ground state.", "Learned potentials relaxed some other structures of this formula and put them higher, and DFT didn't calculate them, so one may still be lower."]}, "run_times": {"this_property": ["The learned potential PET-OMat, first guess at the structure, which DFT may not use (7 atoms): 10 s on 4 vCPUs (Intel Xeon).", "The learned potential PET-OMat, screening and relaxations of candidate slabs, 5 runs (at most 128 atoms): from 47 s (1 face) to 4.2 min (14 faces) on 16 vCPUs (AMD EPYC), summing to 8.9 min.", "r²SCAN single point, 16 runs: from 13 s (56 atoms, 4 k-points, cell with vacuum) to 2.5 min (42 atoms, 81 k-points, cell with vacuum) on 16 vCPUs, summing to 13 min.", "r²SCAN single point, 6 runs: from 6 s (7 atoms, 80 k-points) to 20 s (14 atoms, 42 k-points) on 4 vCPUs (AMD EPYC), summing to 80 s.", "r²SCAN relaxation in a fixed cell (28 atoms, 6 k-points, cell with vacuum, 5 steps): 38 s on 4 vCPUs (AMD EPYC 9R45).", "r²SCAN single point, 2 runs: 8 s (7 atoms, 72 k-points) and 39 s (28 atoms, 8 k-points, cell with vacuum) on 4 vCPUs (AMD EPYC 9R45).", "r²SCAN relaxation in a fixed cell, 3 runs (6 k-points, cell with vacuum): from 23 s (42 atoms, 6 steps) to 89 s (84 atoms, 7 steps) on 16 vCPUs (AMD EPYC), summing to 2.5 min.", "r²SCAN single point with band energies, 2 runs (cell with vacuum): 49 s (42 atoms, 8 k-points, bands at 18 k-points) and 1.9 min (84 atoms, 6 k-points, bands at 14 k-points) on 16 vCPUs (AMD EPYC).", "r²SCAN single point with band energies, 2 runs (7 atoms, bands at 1 k-point): 6 s (48 k-points) and 7 s (32 k-points) on 4 vCPUs.", "HSE06 single point with band energies (7 atoms, 32 k-points, bands at 1 k-point): 13 s on 16 vCPUs (AMD EPYC).", "HSE06 single point, 2 runs (cell with vacuum): 60 s (28 atoms, 6 k-points) and 94 s (56 atoms, 4 k-points) on 16 vCPUs (AMD EPYC).", "Together these used 8.2 vCPU-hours.", "These runs were for 6 cuts of its faces together."]}}